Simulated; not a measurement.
{"formula": "Ba2Pt6AsP", "space_group": "R-3m", "property": "relaxed structure and formation energy", "method": {"name": "r²SCAN", "program": "our DFT code", "known_error": "On compounds other than oxides and halides in our tests, it missed measured formation enthalpies by 0.06 eV per atom and volumes by 1.6% on average. Its competing phases and elements may have used any of our builds. Put on one zero, their energies agreed within 0.13 meV per atom in nine of ten, but about one magnetic run in fifty ended in another state."}, "notes": ["A learned potential took the relaxation's first steps, and DFT finished it. No distortion of lower symmetry was looked for, except any that an order of spins or orbitals brings, so the crystal may be unstable against one.", "The values with spin–orbit coupling rest on a further run, with no atom moved. All the others leave it out. In our tests on six compounds, our DFT code and VASP differed by 0.01 eV per atom on average in the coupling's effect on the formation energy.", "The hull is built from a list of measured and predicted phases of these elements, in the same method. Most of those were relaxed by a learned potential and then loosely by DFT, which in a few left the potential's cell as it was.", "In our tests the cohesive energies of 22 transition metals missed by 0.4 eV per atom on average, and a compound carries its elements' errors in proportion.", "The states at the Fermi level are averaged over about 0.1 eV.", "Our list of phases has no other structure of this formula, so none was compared."], "structure": {"cell": {"a": 6.566, "c": 16.841}, "sites": [["Ba", "6c", 0, 0, 0.2891], ["Pt", "18h", 0.1409, 0.8591, 0.1151], ["As", "3a", 0, 0, 0], ["P", "3b", 0, 0, 0.5]], "relaxed_in": "r²SCAN", "before_relaxation": {"source": "a calculated one from the Alexandria database", "space_group": "R-3m", "cell": {"a": 6.613, "c": 17.035}, "sites": [["Ba", "6c", 0, 0, 0.2887], ["Pt", "18h", 0.1411, 0.8589, 0.115], ["As", "3a", 0, 0, 0], ["P", "3b", 0, 0, 0.5]]}}, "values": {"formation_energy_eV_per_atom": -0.796, "energy_above_hull_meV_per_atom": 53, "cohesive_energy_eV_per_atom": 5.24, "band_gap_eV": 0.0, "states_at_fermi_level_per_eV_per_atom": 0.43, "unenhanced_sommerfeld_coefficient_mJ_per_K2_per_mol_of_atoms": 1.01, "density_g_per_cm3": 12.29, "volume_Å3_per_atom": 20.96, "magnetic_order": "none", "formation_energy_with_spin_orbit_eV_per_atom": -0.749, "band_gap_with_spin_orbit_eV": 0.0, "states_at_fermi_level_with_spin_orbit_per_eV_per_atom": 0.43, "dimensions_of_bonding": 3, "is_polar": false, "nearest_neighbours_Å": {"Pt–P": 2.35, "Pt–As": 2.52, "Ba–Pt": 3.34}, "neighbours": {"Ba": "12 Pt (3 at 3.34, 3 at 3.46 and 6 at 3.51 Å), 1 P at 3.55 Å and 3 Ba at 4.07 Å", "Pt": "1 P at 2.35 Å, 1 As at 2.52 Å, 4 Pt (2 at 2.78 and 2 at 2.79 Å) and 4 Ba (1 at 3.34, 1 at 3.46 and 2 at 3.51 Å)", "As": "6 Pt at 2.52 Å", "P": "6 Pt at 2.35 Å and 2 Ba at 3.55 Å [PPt₆Ba₂ cube]"}, "shortest_distances_of_other_pairs_Å": {"Ba–As": 3.86}, "lowest_mixture_of_other_formulas": [{"formula": "Ba2Pt8P", "space_group": "Amm2", "share_of_atoms": 0.589, "formation_energy_eV_per_atom": -0.745, "structure_is_by_analogy": true}, {"formula": "BaPt2P", "space_group": "I4_1/amd", "share_of_atoms": 0.186, "formation_energy_eV_per_atom": -1.05, "structure_is_from": "Alexandria"}, {"formula": "BaPt4As6", "space_group": "C2/c", "share_of_atoms": 0.118, "formation_energy_eV_per_atom": -0.776, "structure_is_from": "the Materials Project"}, {"formula": "BaPtAs", "space_group": "P2_13", "share_of_atoms": 0.107, "formation_energy_eV_per_atom": -1.157, "structure_is_from": "the Materials Project"}], "energy_above_that_mixture_meV_per_atom": 53}, "notes_on_the_results": {"notes": ["The formation energy is relative to bcc Ba, fcc Pt, black As (not its usual form) and black P (measured enthalpies usually start from red P or else from white P, which lies higher).", "No lower state came from starting with parallel spins."]}, "run_times": {"relaxation_and_ground_state": ["The learned potential PET-MAD, first guess at the structure, which DFT may not use (10 atoms): 15 s on 4 vCPUs (AMD EPYC).", "Our DFT code, r²SCAN single point, 5 runs (10 atoms): from 10 s (50 k-points, spin-polarised) to 19 s (196 k-points, spin-polarised, light settings) on 4 vCPUs (AMD EPYC), summing to 71 s.", "Our DFT code, r²SCAN relaxation (10 atoms, 6×6×6 k-mesh, 5 steps): 13 s on 16 vCPUs (AMD EPYC).", "Our DFT code, r²SCAN single point with band energies (10 atoms, 6×6×6 k-mesh, bands at 111 k-points): 13 s on 16 vCPUs (AMD EPYC).", "Our DFT code, r²SCAN single point with density of states (10 atoms, 108 k-points, 864-point k-mesh for the density of states): 12 s on 16 vCPUs (AMD EPYC).", "Our DFT code, r²SCAN+SOC single point with density of states (10 atoms, 108 k-points, 864-point k-mesh for the density of states): 32 s on 16 vCPUs (AMD EPYC).", "Together these used 24 vCPU-minutes."]}}